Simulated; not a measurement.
{"material": "an amorphous solid of 6.2% H, 49.5% N, 44.3% Si by atoms, at 2.8 g/cm³", "nominal_atomic_percent": {"H": 6.2, "N": 49.5, "Si": 44.3}, "how_its_cells_were_made": "Learned potentials (NEPs) cooled 6 melts of about 106 atoms (starting temperature 4000 K) at 8.8 to 140 K/ps, at the stated density. Of several coolings of each, the amorphous one of lowest energy was annealed by the learned potential PET-MAD. The amorphous ones were 1 from NEP89 and 5 from the NEP fitted to PBEsol. VASP, in r²SCAN+rVV10 without spin, then relaxed each glass's atoms at 0 K. Springs hindered gas molecules from forming while it was hot. The density is an input. So fast a quench leaves far more dangling bonds than a real film has, and the composition may really crystallise or unmix.", "cell": "Number 4 of 6. One cell's values scatter about the glass's.", "atoms_in_the_cell": {"H": 6, "N": 52, "Si": 47}, "structure": {"method": "A learned potential's quench, last relaxed in r²SCAN+rVV10 by our DFT code.", "cubic_cell_side_angstrom": 10.681, "positions_angstrom": {"H": [[8.28, 0.17, 0.06], [2.27, 2.31, 6.88], [8.6, 2.85, 1.36], [6.34, 9.62, 1.12], [10.46, 10.66, 6.81], [6.99, 7.48, 1.22]], "N": [[9.22, 2.03, 4.48], [6.37, 2.59, 4.57], [8.64, 9.0, 4.98], [4.87, 9.35, 7.94], [1.78, 5.55, 3.78], [9.86, 4.63, 8.56], [2.91, 3.13, 1.3], [3.88, 5.08, 7.7], [5.96, 5.07, 5.47], [0.22, 6.69, 9.81], [5.68, 2.94, 7.04], [10.46, 9.87, 2.77], [4.48, 7.01, 3.9], [1.9, 8.18, 3.25], [0.5, 3.51, 5.08], [5.12, 1.19, 1.19], [8.04, 9.81, 8.35], [3.58, 9.02, 5.35], [0.7, 8.51, 5.82], [5.17, 7.88, 10.33], [3.18, 6.32, 1.54], [4.36, 2.64, 9.42], [4.87, 4.48, 2.83], [9.03, 1.85, 8.94], [3.58, 10.48, 10.07], [7.56, 0.24, 2.98], [4.35, 0.73, 5.91], [1.92, 4.32, 8.89], [8.68, 5.33, 0.46], [3.87, 1.86, 3.54], [1.27, 9.06, 0.54], [0.51, 2.07, 2.57], [2.84, 7.75, 9.5], [7.21, 6.28, 3.4], [0.3, 3.85, 0.54], [4.77, 10.09, 3.31], [10.51, 7.04, 1.84], [8.52, 7.83, 10.12], [9.77, 4.54, 2.93], [9.4, 7.35, 7.34], [1.92, 0.08, 4.37], [2.38, 0.49, 1.82], [1.01, 1.23, 10.55], [8.5, 3.36, 6.62], [7.11, 0.47, 5.75], [3.63, 3.87, 5.22], [9.82, 6.45, 4.59], [6.3, 1.11, 9.24], [4.18, 5.12, 10.43], [2.18, 10.45, 7.28], [0.21, 9.09, 8.74], [7.12, 3.91, 9.14]], "Si": [[7.67, 1.29, 4.31], [5.63, 5.75, 3.85], [4.81, 1.1, 10.16], [0.16, 6.01, 3.25], [8.73, 9.51, 3.21], [3.69, 0.34, 4.34], [8.51, 5.41, 4.06], [2.92, 6.78, 3.15], [4.67, 3.24, 3.97], [2.05, 10.58, 0.27], [9.76, 7.83, 5.66], [10.36, 3.02, 3.67], [0.12, 1.7, 9.13], [9.43, 4.07, 1.23], [5.81, 1.56, 6.02], [1.03, 0.47, 2.97], [5.17, 8.64, 4.21], [0.68, 8.54, 2.06], [1.96, 9.05, 4.74], [6.59, 8.81, 7.83], [1.26, 2.53, 1.07], [7.03, 9.35, 5.63], [7.34, 3.96, 5.45], [3.59, 4.16, 9.18], [3.79, 10.02, 6.75], [10.0, 2.55, 6.03], [3.81, 4.66, 1.4], [10.51, 6.18, 8.14], [9.59, 6.74, 0.28], [5.95, 2.74, 8.73], [3.83, 6.79, 10.65], [1.19, 8.1, 9.8], [6.95, 5.02, 10.65], [1.96, 4.46, 5.19], [5.96, 10.61, 2.15], [6.78, 7.27, 9.73], [4.13, 8.95, 9.44], [4.73, 4.33, 6.45], [0.74, 9.56, 7.2], [9.19, 8.56, 8.69], [7.94, 0.55, 9.35], [2.06, 5.28, 7.43], [7.1, 7.89, 2.63], [0.43, 3.86, 9.48], [8.57, 3.49, 8.35], [3.64, 1.67, 1.91], [1.22, 1.31, 7.21]]}}, "density": {"method": "It's an input.", "g_per_cm3": 2.8}, "pressure": {"method": "The static pressure at that density, in r²SCAN+rVV10 by our DFT code.", "known_error": "It was within 1.5 GPa of VASP's in 19 films. It depends on the quench, and isn't a prediction of a deposited film's stress.", "gpa": -1.0}, "thermal_conductivity": {"method": "Calculated by the harmonic theory of Allen and Feldman, in r²SCAN+rVV10 without spin, by our plane-wave PAW DFT code. That relaxed the cell's atoms again at its volume, to 0.003 eV/Å, and found its force constants by perturbation theory, at 500 eV and the k-point (¼, ¼, ¼). They were interpolated to 4×4×4 wavevectors, with the long-ranged forces of the Born charges. A mode's diffusivity sums its couplings to the others by the heat flux, and we gave that sum's delta function a Gaussian's standard deviation of 1.8 meV, which is four spacings of the lower half of the modes. The modes have Bose–Einstein statistics, and the structure is frozen at every temperature. Anharmonicity, the long free paths of sound waves, any electrons' heat and a film's interfaces are left out.", "known_error": "It failed its check, and can read far too low. For 17 films of silicon nitride, silicon and carbon at room temperature, it gave a median 0.7 of the measured value, and 0.4 to 1.0 for eight in ten. It told them apart no better than one constant does. Hydrogenated silicon came out at a third of the measured value, and a bulk diamond-like carbon at under a tenth. Three carbon films read 0.8 to 1.5 at room temperature, and 0.4 to 0.9 at 100 K.", "cautions": ["Some of these results are doubtful; see the notes after them."], "at_300_k_w_per_m_k": 1.22, "along_x_y_and_z_at_300_k_w_per_m_k": [1.31, 1.19, 1.17], "by_temperature_w_per_m_k": {"100 K": 0.473, "150 K": 0.748, "200 K": 0.954, "250 K": 1.11, "300 K": 1.22, "400 K": 1.37, "500 K": 1.47, "600 K": 1.52}, "notes_on_the_results": {"cautions": ["In this cell, halving or doubling the Gaussian changes the value at 100 K by 18%."]}}, "dielectric_response": {"method": "Perturbation theory in r²SCAN+rVV10 by our DFT code, on a shifted 2×2×2 mesh, with the ions' part from the harmonic modes at Γ. One soft mode can dominate that part in a cell.", "known_error": "These weren't checked against measurements, and defect levels in a quenched cell's gap can inflate them. In 16 cells the electronic constant was a median 7% above that of a method in VASP, and the static one 11%.", "electronic_dielectric_constant": 4.75, "static_dielectric_constant": 9.0, "mean_born_charges_e": {"H": -0.52, "N": -2.57, "Si": 2.92}}, "run_times": ["r²SCAN+rVV10 relaxation, perturbation theory with a field and Allen–Feldman sums in our DFT code (105 atoms): 924 s on 16 vCPUs (Intel Xeon)."]}